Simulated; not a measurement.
{"formula": "Mg2SCl2", "space_group": "P-3m1", "property": "refractive index and optical absorption", "method": {"name": "r²SCAN+rVV10 by independent particles, moved to HSE06's gap, without excitons, local fields, phonons or spin–orbit coupling", "program": "dft", "known_error": "In our tests on 54 crystals with direct gaps over 1.2 eV, it missed the refractive index measured below the gap by 3% on average, while Abbe numbers were about a quarter too high, and absorption near the edge was often only half the measured."}, "notes": ["Local fields would lower the index and the absorption most for light polarised perpendicular to its layers. In our tests on four layered semiconductors, that index less the one within the layers was 0.2 to 0.6 too high, so a large birefringence may be half the real one, and a small one many times too small or of the wrong sign.", "The remaining notes are on the crystal's structure and ground state.", "The gap in r²SCAN+rVV10 is typically 20 to 30% too narrow, by our tests."], "values": {"refractive_index_at_long_wavelengths": 1.9, "electronic_permittivity": 3.61, "refractive_index_at_589_nm": 1.94, "refractive_index_at_589_nm_by_polarisation": {"across c": 1.95, "along c": 1.91}, "birefringence_at_long_wavelengths": 0.033, "birefringence_at_589_nm": 0.038, "abbe_number": 35, "onset_of_direct_absorption_at_1_per_μm_eV": 5.52, "onset_above_band_gap_eV": 0.39, "onset_of_direct_absorption_at_10_per_μm_eV": 5.98, "direct_absorption_at_589_nm_per_μm": 0, "efficiency_of_an_ideal_solar_cell_0.5_μm_thick_by_direct_absorption_percent": 0.0}, "structure": {"cell": {"a": 3.647, "c": 8.812}, "sites": [["Mg", "2d", "1/3", "2/3", 0.1712], ["S", "1a", 0, 0, 0], ["Cl", "2d", "1/3", "2/3", 0.6751]], "relaxed_in": "r²SCAN+rVV10", "starting_structure": "a calculated one from the Alexandria database"}, "ground_state": {"method": "r²SCAN+rVV10", "program": "dft", "energy_above_hull_meV_per_atom": 3, "magnetic_order": "none"}, "notes_on_the_results": {"notes": ["Every transition is moved up by 0.39 eV, which makes the least direct gap 5.40 eV, as in HSE06. The band gap in HSE06 is 5.13 eV, and without phonons nothing is absorbed between the two.", "The transition across r²SCAN+rVV10's least direct gap, at Γ, is allowed: its Kane energy 2|p|²/m is 3.48 eV, as a mean over polarisations (5.2 across c and 0.00 along c). That is summed over the 2 transitions within about 0.03 eV of the lowest.", "Some polarisation reaches 1 per μm at 5.46 eV, and at 6.09 eV all of them do, a spread of 0.63 eV. By axis, it is first reached at 5.46 eV across c and 6.09 eV along c.", "Up to 12 eV, the mean ε₂, smoothed by 0.1 eV, has peaks of 8.2 at 9.0 eV and 7.5 at 9.9 eV.", "The onsets share the error of HSE06's gap. In our tests on crystals other than halides to which it gave 4 to 6 eV, HSE06 missed 14 measured band gaps by 0.4 eV on average, nearly always too narrow, and 28 edges of absorption by as much, either way."]}, "run_times": {"this_property": ["HSE06 single point with band energies (5 atoms, 75 k-points, bands at 3 k-points): 5 s on 16 vCPUs (AMD EPYC).", "r²SCAN+rVV10 single point with independent-particle optics (5 atoms, 243 k-points, 41 bands, k·p interpolation between the k-points): 15 s on 4 vCPUs (Intel Xeon).", "r²SCAN+rVV10 single point with independent-particle optics (5 atoms, 243 k-points, 1 k-point for the optics, 13 empty bands): 8 s on 4 vCPUs (Intel Xeon).", "Together these used 2.9 vCPU-minutes."]}}